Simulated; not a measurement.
{"formula": "NiIrAu", "space_group": "P4/nmm", "property": "band gap", "method": {"name": "HSE06, without phonons or spin–orbit coupling", "program": "dft", "known_error": "In our tests HSE06 closed several narrow gaps, of up to 0.3 eV, and an optical one of 0.75 eV. A zero can also be false where the real crystal has a lower symmetry."}, "notes": ["The remaining notes are on the crystal's structure and ground state.", "r²SCAN can give a metal moments that are too large, or that the real one lacks, and can choose the wrong order."], "values": {"band_gap_eV": 0.0}, "structure": {"origin_choice": 2, "cell": {"a": 2.735, "c": 11.349}, "sites": [["Ni", "2c", 0.25, 0.25, 0.2316], ["Ir", "2c", 0.25, 0.25, 0.9173], ["Au", "2c", 0.25, 0.25, 0.6015]], "relaxed_in": "r²SCAN", "starting_structure": "a calculated one from the Alexandria database"}, "ground_state": {"method": "r²SCAN", "program": "dft", "energy_above_hull_meV_per_atom": 68, "band_gap_eV": 0.0, "band_gap_with_spin_orbit_eV": 0.0, "magnetic_order": "antiferromagnetic"}, "run_times": {"this_property": ["HSE06 single point with band energies (12 atoms, 98 k-points, bands at 10 k-points, spin-polarised): 88 s on 16 vCPUs (AMD EPYC).", "HSE06 single point (12 atoms, 98 k-points, spin-polarised): 60 s on 16 vCPUs (AMD EPYC).", "Together these used 39 vCPU-minutes."]}}